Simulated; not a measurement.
{"film": "amorphous Zr₂Al₂O₇", "gas": "Ar", "method": "Plane-wave PAW DFT in VASP 6.6.1, at Γ, in fixed periodic cells with one neutral molecule or atom of the gas. The learned potential PET-MAD-S 1.6, with D3, proposed the sites and paths, and chose the optimiser's steps. Any structure here was then relaxed on r²SCAN+rVV10's own forces, with a cutoff of 400 eV and VASP's standard PAW datasets for most non-metals. Those settings also gave the vibrations, and leave multiple bonds such as N₂'s about 1% too long. Energies are single points at those structures, with more accurate datasets and a cutoff of 600 eV, in r²SCAN+rVV10, rev-vdW-DF2, PBE0-D3(BJ) and r²SCAN. The last lacks long-range dispersion, and any of them may prefer another site or path than the first's. Spin is assumed to be absent. Energies have no zero-point or thermal term, unless they say so.", "cells": "The film is modelled by 6 periodic cells, with no surface, which were chosen from 8 for a low energy and a wide gap. First the learned potential PET-MAD-S 1.6 quenched them from the melt at a median of about 60 K/ps, with springs to keep hot anions from pairing. r²SCAN, in an earlier build of our DFT code, then aged each by keeping whichever of over 100 local disturbances lowered it, and r²SCAN+rVV10 relaxed it to zero stress. This case tried 5 of them, with their atoms relaxed again in VASP.", "check_against_measurements": "This case has no verdict of its own. r²SCAN+rVV10's medians, with zero-point energy, were compared with measurements by marks that were set beforehand. For He, Ne, H₂, O₂, Ar and N₂ in plain, melt-quenched amorphous SiO₂ they're 0.07 eV from silica glass's heats of solution on average, and five bind too strongly. That passes the mark of 0.1 eV, but is 64% of their mean size, so it shows little more than that they're small. SiO₂ of ordinary density that was built by bond switching does the same.", "known_errors": "These are in r²SCAN+rVV10, with percentages of the values' mean size. A case's cells scatter by 0.12 eV (33%) on average, as a standard deviation, so a median of five is itself rough. In cells of 22 films, nearly all of light elements, eight k-points, relaxing at the final settings, or single points in a second code (our DFT code) each moved the value by at most 0.006 eV (under 2%) on average, as did eight copies of the cell with one molecule, in the learned potential. A harder search from another seed found a site more than 0.05 eV lower in 1 of 30 cells, by 0.38 eV (57% of that one).", "film_alone": {"atoms_in_a_cell": {"Al": 20, "O": 70, "Zr": 20}, "density_g_per_cm3": 4.66, "median_gap_at_Γ_eV": {"r²SCAN+rVV10": 3.95, "rev-vdW-DF2": 3.5, "PBE0-D3(BJ)": 5.84, "r²SCAN": 3.97}}, "definitions": "A cell's energy of solution is that of moving one molecule or atom from the vacuum to the lowest site found in that cell, and is negative where it binds. The gas has to stay whole, with no new covalent bond, though it may bind to a metal's ion, and H₂O, NH₃, HF and H₂ to any cation. The potential relaxed it from dozens of starts in each cell, and r²SCAN+rVV10 from the lowest few of those. A real film also has rare sites that cells so small lack, which could hold the first of a gas more tightly. The gas's vibrations are harmonic, with the film held. One whose force constant is negative or under 0.05 eV/Å² is listed as soft, and is raised to that wherever it's used. The film's strain energy is that of its atoms as they stand, with the gas taken away, minus the relaxed film's. Two of the film's atoms count as bonded up to 0.33 Å beyond their covalent radii's sum, but not a metal to a metal, Si or Ge, nor two cations that only share an edge. A bond is listed as broken or made only if their distance also changes by more than 0.5 Å.", "cells_with_a_value": 5, "median_energy_of_solution_eV": {"r²SCAN+rVV10": 1.29, "rev-vdW-DF2": 1.44, "PBE0-D3(BJ)": 1.32, "r²SCAN": 1.62}, "methods_with_dispersion_agree": {"on_the_sign": true, "spread_eV": 0.15, "as_a_percent_of_r²SCAN+rVV10's": 12}, "r²SCAN+rVV10's_median_with_the_gas's_zero-point_energy_eV": 1.32, "by_cell": {"cell 1": {"energy_above_the_free_gas_eV": {"r²SCAN+rVV10": 2.84, "rev-vdW-DF2": 3.13, "PBE0-D3(BJ)": 2.67, "r²SCAN": 3.14}, "r²SCAN+rVV10": {"zero-point_energy_above_the_free_gas's_eV": 0.04, "gas's_wavenumbers_per_cm": [170, 250, 300], "nearest_contacts_Å": "Ar···Al 2.37, Ar···Al 2.62, Ar···O 2.64, Ar···O 2.64, Ar···O 2.67, Ar···O 2.69", "gas's_Bader_charge": -0.09, "from_its_centre_to_the_untouched_film's_nearest_atom_Å": 1.25, "film's_largest_move_Å": "O 1.47", "film's_strain_energy_eV": 1.0, "part_of_that_which_stays_once_the_film_is_relaxed_without_the_gas_eV": 0.66, "film's_bonds_changed": {"broken": {"Al–O": 6, "Zr–O": 8}, "made": {"Al–O": 6, "Zr–O": 6}}, "film's_atoms_within_4_Å_of_that_centre": "Al -0.14 2.25 0.73; Al 0.19 -2.61 -0.04; O 0.74 1.00 -2.34; O 1.34 0.06 2.28; O 1.88 -1.89 -0.04; O -0.79 1.39 2.16; O 0.26 -1.97 -1.83; O -1.51 2.20 -0.42; O -0.40 -2.18 1.71; O -2.68 -0.18 1.00; O 1.49 2.45 0.10; O -1.90 0.43 -2.11; O -1.72 -2.40 -0.20; Al -0.83 1.87 -2.19; Zr 2.01 -0.93 -2.18; Al -2.14 -1.76 1.46; Zr -1.68 -1.72 -2.23; Al -0.10 0.02 3.30; Zr 2.82 -1.05 1.54; Zr -3.31 0.84 -0.67; O 3.04 0.94 -1.60; Al -2.72 0.96 2.55; O -1.92 -0.62 3.34; O 0.06 3.42 -2.01"}}, "cell 2": {"energy_above_the_free_gas_eV": {"r²SCAN+rVV10": 2.15, "rev-vdW-DF2": 2.49, "PBE0-D3(BJ)": 1.88, "r²SCAN": 2.44}, "r²SCAN+rVV10": {"zero-point_energy_above_the_free_gas's_eV": 0.03, "gas's_wavenumbers_per_cm": [140, 180, 250], "nearest_contacts_Å": "Ar···O 2.54, Ar···O 2.60, Ar···O 2.72, Ar···O 2.81, Ar···O 2.87, Ar···Al 2.91", "gas's_Bader_charge": -0.03, "from_its_centre_to_the_untouched_film's_nearest_atom_Å": 1.58, "film's_largest_move_Å": "Zr 1.34", "film's_strain_energy_eV": 1.34, "part_of_that_which_stays_once_the_film_is_relaxed_without_the_gas_eV": 0.91, "film's_bonds_changed": {"broken": {"Al–O": 7, "Zr–O": 8}, "made": {"Al–O": 7, "Zr–O": 4}}, "film's_atoms_within_4_Å_of_that_centre": "O 0.85 1.52 -1.85; O -0.03 -1.24 2.28; O -1.73 -1.90 -0.88; O 1.56 -2.32 -0.33; O -0.67 1.78 2.15; Al -0.17 2.79 0.80; Zr -1.66 0.14 2.44; Al -2.88 -0.57 -0.78; O 1.54 2.61 0.57; O -3.02 0.13 0.81; O -1.09 2.86 -0.71; Zr 0.90 -2.03 -2.36; O 2.59 -0.58 1.86; O -2.47 0.63 -2.00; O 3.10 0.98 -0.29; O -0.01 -0.30 -3.25; Zr -0.92 1.83 -2.71; Al 2.22 2.43 -1.11; Al 2.94 -1.76 0.63; O 2.51 -0.70 -2.54; Al 1.62 0.76 -3.35; Zr 3.09 1.50 1.66; O 1.80 1.41 3.25; O -0.50 -3.81 1.04"}}, "cell 3": {"energy_above_the_free_gas_eV": {"r²SCAN+rVV10": 1.08, "rev-vdW-DF2": 1.24, "PBE0-D3(BJ)": 1.07, "r²SCAN": 1.4}, "r²SCAN+rVV10": {"zero-point_energy_above_the_free_gas's_eV": 0.04, "gas's_wavenumbers_per_cm": [170, 190, 230], "nearest_contacts_Å": "Ar···O 2.64, Ar···O 2.69, Ar···O 2.70, Ar···Al 2.76, Ar···O 2.77, Ar···O 2.83", "gas's_Bader_charge": -0.04, "from_its_centre_to_the_untouched_film's_nearest_atom_Å": 2.5, "film's_largest_move_Å": "O 0.20", "film's_strain_energy_eV": 0.21, "film's_bonds_changed": "none", "film's_atoms_within_4_Å_of_that_centre": "O 0.29 -2.51 0.78; O -1.53 0.77 2.07; O 1.88 1.88 0.49; Al -2.46 -0.55 -1.14; O -1.19 -1.75 -1.79; O 1.52 0.74 -2.27; O 2.54 -0.95 1.02; Zr 2.87 0.30 -0.61; O -1.04 2.70 -0.69; Al 0.58 2.94 0.02; O -2.47 -1.65 0.44; O -1.75 0.52 -2.47; Al -2.44 -0.76 1.93; O -3.21 0.84 -0.19; Zr -2.28 2.35 0.91; Zr -0.03 -0.29 -3.41; O 1.15 0.50 3.32; O 2.86 -1.60 -1.48; Zr -1.01 -3.43 -0.52; Zr 2.25 -2.89 0.04; Al -0.57 0.58 3.59; O -1.30 -1.48 3.12; Al 2.45 -0.79 2.81; O -0.14 3.48 1.55; O 0.94 -3.56 -1.42"}}, "cell 4": {"energy_above_the_free_gas_eV": {"r²SCAN+rVV10": 1.29, "rev-vdW-DF2": 1.44, "PBE0-D3(BJ)": 1.32, "r²SCAN": 1.62}, "r²SCAN+rVV10": {"zero-point_energy_above_the_free_gas's_eV": 0.04, "gas's_wavenumbers_per_cm": [120, 220, 230], "nearest_contacts_Å": "Ar···O 2.58, Ar···O 2.64, Ar···O 2.71, Ar···O 2.82, Ar···O 2.90, Ar···O 2.91", "gas's_Bader_charge": -0.03, "from_its_centre_to_the_untouched_film's_nearest_atom_Å": 2.23, "film's_largest_move_Å": "O 0.75", "film's_strain_energy_eV": 0.47, "film's_bonds_changed": {"broken": {"Zr–O": 1}, "made": {"Zr–O": 1}}, "film's_atoms_within_4_Å_of_that_centre": "O -0.12 -1.37 2.18; O -0.21 2.63 0.05; O 0.36 -2.14 -1.63; O -1.07 0.12 -2.61; O 2.72 -0.57 0.81; O -1.90 0.51 2.14; Zr -0.79 2.10 -1.88; Zr 2.04 -2.08 -0.37; O -2.45 1.63 -0.56; Al 0.57 -0.67 -2.88; O 2.28 -0.65 -2.09; O 1.64 0.88 2.58; O 1.02 1.19 -2.90; O -2.40 -2.16 0.73; O 2.55 1.99 -0.83; Zr -1.90 2.43 1.33; Al -1.96 -1.45 2.34; Zr 2.66 1.95 1.14; Zr -0.26 0.65 3.58; Al 2.47 -0.73 2.59; O -2.50 -2.07 -1.80; Al 2.73 1.13 -2.34; Al -1.07 -3.08 -1.96; O -0.42 2.65 2.83; Al -2.56 -0.69 -2.87"}}, "cell 5": {"energy_above_the_free_gas_eV": {"r²SCAN+rVV10": 1.23, "rev-vdW-DF2": 1.35, "PBE0-D3(BJ)": 1.26, "r²SCAN": 1.56}, "r²SCAN+rVV10": {"zero-point_energy_above_the_free_gas's_eV": 0.03, "gas's_wavenumbers_per_cm": [170, 180, 210], "nearest_contacts_Å": "Ar···O 2.60, Ar···O 2.64, Ar···O 2.68, Ar···O 2.84, Ar···O 2.91, Ar···Zr 2.93", "gas's_Bader_charge": -0.04, "from_its_centre_to_the_untouched_film's_nearest_atom_Å": 2.15, "film's_largest_move_Å": "O 0.51", "film's_strain_energy_eV": 0.44, "film's_bonds_changed": "none", "film's_atoms_within_4_Å_of_that_centre": "O -0.25 0.24 -2.58; O 2.39 -0.83 0.75; O -0.85 -2.30 1.08; O 0.29 2.07 1.92; O -0.86 2.68 -0.74; Zr 2.17 1.32 1.47; O -2.45 1.03 1.28; Zr -2.09 -0.94 1.99; O -2.77 -0.23 -1.33; O 1.68 2.65 -0.08; Zr -2.59 1.63 -0.69; O 3.05 0.12 -1.54; Al -1.44 2.06 2.43; Zr -1.58 -1.10 -2.95; Al 0.16 3.47 0.65; Zr 1.69 -0.29 -3.12; O -1.08 0.45 3.40; O -2.09 -2.66 -1.55; O 2.02 -2.19 -2.26; O 0.52 -1.67 3.33; Zr 3.35 -1.83 -0.78; O 1.30 -3.69 -0.32; O 1.70 1.92 -2.99; O 2.41 0.11 3.16; Zr 2.50 -1.83 2.50; Zr -0.81 -3.90 -0.17"}}}, "run_times": ["r²SCAN+rVV10 relaxation and vibrations of the free gas, in VASP (1 atoms): 98 s on 16 vCPUs (Intel Xeon).", "single points in r²SCAN+rVV10, then rev-vdW-DF2, then r²SCAN, then PBE0-D3(BJ), in VASP, 16 runs (1 to 111 atoms): 177 to 4,721 s each on 16 vCPUs (AMD EPYC, Intel Xeon).", "r²SCAN+rVV10 relaxation of the film alone, in VASP, 14 runs (110 atoms): 166 to 1,211 s each on 16 vCPUs (AMD EPYC, Intel Xeon).", "the search for sites and paths with the learned potential PET-MAD-S 1.6, 5 runs (111 atoms): 10,147 to 13,146 s each on 16 vCPUs (AMD EPYC).", "r²SCAN+rVV10 relaxation of the gas at a site, in VASP, 14 runs (111 atoms): 181 to 527 s each on 16 vCPUs (AMD EPYC, Intel Xeon).", "r²SCAN+rVV10 search for the saddle at a top, in VASP, 35 runs (111 atoms): 380 to 5,472 s each on 16 vCPUs (AMD EPYC, Intel Xeon).", "r²SCAN+rVV10 relaxations from both sides of the highest top, in VASP, 5 runs (111 atoms): 1,289 to 3,191 s each on 16 vCPUs (AMD EPYC, Intel Xeon).", "single points in r²SCAN+rVV10, in VASP, 10 runs (110 atoms): 254 to 474 s each on 16 vCPUs (AMD EPYC, Intel Xeon).", "r²SCAN+rVV10 vibrations of the gas in the held film, in VASP, 10 runs (111 atoms): 407 to 790 s each on 16 vCPUs (AMD EPYC, Intel Xeon).", "r²SCAN+rVV10 second search for a saddle, with the electrons converged to 1e-7 eV, in VASP, 5 runs (111 atoms): 966 to 2,140 s each on 16 vCPUs (AMD EPYC, Intel Xeon)."]}